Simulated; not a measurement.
{"material": "amorphous Ge₃₈Sb₆Te₂₉Se₂₇", "family": "selector and phase-change alloys", "design": {"base": "Ge", "second": "Te", "second_percent": 29, "third": "Se", "third_percent": 27, "fourth": "Sb", "fourth_percent": 6}, "nominal_atomic_percent": {"Ge": 38.0, "Sb": 6.0, "Se": 27.0, "Te": 29.0}, "method": "One cell of this glass, which learned potentials quenched from the melt and DFT then relaxed. One cell's values scatter about the glass's. The melts were cooled under a load, which was chosen to bring six trial glasses near their measured densities. So fast a quench leaves more disorder than a real glass has, and the composition may really crystallise or unmix. VASP then calculated the cells in r²SCAN+rVV10 at one k-point, without spin. A cell counts as relaxed if no force is over 0.15 eV/Å. A learned potential proposes how the ions follow a strain or a field, and directions in which it slides are pinned. That can leave one cell's modulus a fifth too high. The moduli are Voigt's averages, an upper bound. Neighbours are counted within 0.4 Å of the sum of their covalent radii but not across four-membered rings, and their means are over the atoms. The mean bond length averages each kind of bond's median. The formation energy is from the elements' crystals and molecules, whose runs had their own cutoff and k-meshes, with no correction. The electrons' responses are plain r²SCAN's. The spectrum is of independent electrons on a finer mesh, with the empty bands raised by HSE06's shift. Tauc's line is fitted where α is 100,000 to 400,000 per cm. The index is at 1550 nm, from that spectrum alone. The index leaves out the defects' absorption, below the Tauc gap or under 0.25 eV in r²SCAN. A nearly gapless cell's index can be a fifth from the others'.", "check_against_measurements": {"summary": "Against measurements on chalcogenide films and glasses, this method's mean error, and its root-mean-square error in a change, were: density 3% low and 4% (32 cases, and 1 with no value); Young's modulus 14% low and 20% (32 cases); index 7% high and 11% (18 cases); dielectric constant κ 4% high and 24% (8 cases, and 2 with no value); Tauc gap 22% low and 29% (27 cases). Over amorphous materials of all sorts, they were 1% high and 2% for 50 bond lengths, and 1% high and 13% for 53 coordination numbers. Between like materials the Tauc gap did no better than predicting no change. There were too few cases to judge dielectric constant κ. No formation energy or thermal conductivity was compared.", "properties": {"density": {"bar": "met", "least_change_taken_as_resolved": "10%"}, "Young's modulus": {"bar": "missed, with an error in a change of 20%, against a bar of 13% and 44% for predicting no change", "least_change_taken_as_resolved": "22%"}, "refractive index": {"bar": "missed, with an error in a change of 11%, against a bar of 3.5% and 22% for predicting no change", "least_change_taken_as_resolved": "13%"}, "mean bond length": {"bar": "missed, with an error in a change of 2.7% among films, against a bar of 2% and 22% for predicting no change", "least_change_taken_as_resolved": "4%"}, "mean coordination number": {"bar": "missed, with an error in a change of 13% (15% among films), against a bar of 10% and 69% for predicting no change", "least_change_taken_as_resolved": "17%"}}, "failed": {"Tauc gap, between like materials": "an error in a change of 29%, against a bar of 9% and 24% for predicting no change"}}, "atoms_in_the_cell": {"Ge": 38, "Sb": 6, "Se": 27, "Te": 29}, "density_g_per_cm3": 5.207, "youngs_modulus_gpa": 26.296, "mean_coordination": 2.82, "mean_bond_length_angstrom": 2.659, "formation_energy_ev_per_atom": -0.045, "refractive_index": 3.936, "tauc_gap_ev": 0.81, "bulk_modulus_gpa": 18.252, "shear_modulus_gpa": 10.436, "hse06_gap_between_levels_at_gamma_ev": 0.358, "failures": ["It gave no response to a field. Its gap in r²SCAN is under 0.25 eV, which is too narrow for a finite field."], "structure_from_the_learned_potential": {"cubic_cell_side_angstrom": 14.295, "positions_angstrom": {"Ge": [[5.306, 7.332, 4.054], [4.911, 0.54, 9.221], [13.79, 14.106, 12.182], [4.648, 2.961, 10.104], [7.991, 10.206, 3.353], [8.086, 7.204, 6.692], [1.906, 6.589, 10.252], [6.116, 13.58, 12.229], [13.881, 10.081, 7.375], [5.542, 5.21, 12.629], [0.075, 11.205, 3.78], [13.474, 12.705, 1.178], [8.965, 12.585, 10.659], [4.011, 11.315, 10.087], [6.311, 2.358, 2.174], [12.353, 7.845, 10.231], [4.857, 6.751, 9.35], [14.285, 1.983, 6.117], [13.209, 13.351, 7.671], [12.13, 4.313, 2.546], [11.479, 4.035, 6.138], [1.468, 0.907, 3.132], [2.761, 12.237, 0.233], [10.294, 12.308, 4.362], [8.126, 7.836, 9.93], [0.183, 5.249, 11.919], [10.349, 12.037, 0.157], [10.926, 5.186, 13.362], [10.601, 7.491, 2.295], [7.354, 3.646, 5.475], [10.885, 0.538, 6.998], [5.365, 9.511, 7.053], [11.242, 6.556, 5.811], [3.695, 2.277, 5.762], [6.653, 6.164, 2.202], [12.326, 1.4, 13.69], [5.497, 1.541, 13.389], [9.759, 9.123, 13.13]], "Sb": [[3.17, 7.985, 1.426], [14.087, 9.178, 14.22], [11.925, 2.69, 9.896], [5.297, 9.795, 13.588], [2.41, 12.835, 6.487], [6.906, 14.138, 5.361]], "Se": [[12.499, 10.645, 2.483], [3.766, 13.619, 11.103], [4.62, 5.89, 0.822], [3.917, 7.012, 11.723], [4.656, 0.934, 1.275], [13.502, 3.898, 7.466], [8.989, 6.465, 4.609], [9.044, 13.189, 6.618], [0.796, 9.574, 5.376], [9.989, 5.01, 1.708], [6.197, 1.855, 6.914], [9.023, 13.429, 12.954], [11.745, 7.876, 14.159], [7.81, 9.448, 7.501], [11.889, 2.589, 4.196], [9.856, 9.882, 4.704], [12.165, 5.56, 10.896], [2.846, 8.154, 8.635], [2.925, 7.221, 3.902], [9.775, 2.721, 7.293], [12.675, 11.966, 13.211], [0.983, 6.915, 0.599], [8.225, 12.475, 2.789], [11.885, 11.304, 7.093], [5.181, 12.138, 0.51], [1.399, 3.056, 4.436], [9.32, 6.193, 8.401]], "Te": [[0.893, 11.696, 8.945], [3.583, 3.2, 12.541], [7.365, 3.195, 14.262], [13.542, 7.554, 7.952], [6.869, 4.252, 10.233], [0.26, 2.661, 11.01], [5.666, 6.275, 6.467], [2.576, 10.399, 12.705], [2.373, 11.104, 2.563], [10.317, 2.539, 12.381], [8.38, 1.652, 3.612], [1.526, 0.177, 14.064], [6.553, 10.649, 11.158], [3.185, 4.578, 8.656], [0.099, 8.881, 11.39], [5.129, 12.241, 7.631], [2.081, 0.993, 7.866], [5.131, 3.954, 3.795], [7.497, 0.531, 10.188], [13.593, 3.523, 0.468], [13.005, 6.498, 3.661], [7.835, 8.663, 1.257], [5.55, 9.99, 4.354], [8.598, 6.672, 12.607], [14.018, 13.618, 4.767], [10.38, 9.491, 10.337], [3.81, 14.274, 4.271], [11.33, 0.095, 1.498], [11.388, 14.099, 9.748]]}}, "structure_relaxed_by_dft": {"cubic_cell_side_angstrom": 14.38, "positions_angstrom": {"Ge": [[5.401, 7.402, 4.113], [4.915, 0.597, 9.325], [13.952, 14.265, 12.215], [4.561, 3.014, 10.208], [8.022, 10.345, 3.375], [8.109, 7.243, 6.797], [1.706, 6.72, 10.299], [6.034, 13.66, 12.343], [13.954, 10.145, 7.412], [5.263, 5.309, 12.765], [0.039, 11.273, 3.779], [13.617, 12.727, 1.103], [8.842, 12.443, 10.693], [3.985, 11.411, 10.14], [6.45, 2.371, 2.157], [12.438, 7.872, 10.316], [4.713, 6.843, 9.418], [0.072, 1.902, 6.068], [13.36, 13.441, 7.719], [12.18, 4.316, 2.517], [11.543, 3.993, 6.068], [1.558, 0.773, 3.111], [2.83, 12.321, 0.265], [10.332, 12.429, 4.49], [8.292, 7.901, 10.076], [0.229, 5.084, 12.029], [10.508, 12.073, 0.044], [11.06, 5.156, 13.423], [10.701, 7.52, 2.277], [7.432, 3.678, 5.548], [10.946, 0.502, 6.982], [5.423, 9.618, 7.203], [11.246, 6.536, 5.83], [3.741, 2.345, 5.774], [6.702, 6.203, 2.213], [12.441, 1.405, 13.729], [5.476, 1.604, 13.415], [9.853, 9.095, 13.288]], "Sb": [[3.197, 8.119, 1.51], [14.169, 9.349, 14.315], [11.972, 2.684, 9.867], [5.319, 9.837, 13.681], [2.559, 12.869, 6.454], [6.99, 14.217, 5.441]], "Se": [[12.57, 10.699, 2.405], [3.713, 13.719, 11.161], [4.605, 5.949, 0.84], [3.772, 7.137, 11.803], [4.711, 1.013, 1.27], [13.57, 3.835, 7.389], [8.974, 6.564, 4.666], [9.083, 13.232, 6.788], [0.752, 9.645, 5.393], [10.052, 5.044, 1.704], [6.225, 1.878, 6.965], [9.058, 13.377, 12.935], [11.899, 7.917, 14.252], [7.872, 9.492, 7.596], [11.982, 2.563, 4.134], [9.889, 9.986, 4.728], [12.307, 5.571, 11.03], [2.787, 8.238, 8.677], [3.008, 7.299, 3.978], [9.849, 2.698, 7.28], [12.795, 12.028, 13.2], [0.961, 7.128, 0.755], [8.274, 12.624, 2.869], [11.963, 11.375, 7.181], [5.25, 12.133, 0.568], [1.453, 2.95, 4.305], [9.405, 6.243, 8.486]], "Te": [[0.938, 11.783, 8.961], [3.444, 3.271, 12.632], [7.361, 3.252, 14.262], [13.533, 7.613, 7.972], [6.831, 4.18, 10.591], [0.248, 2.592, 10.927], [5.684, 6.303, 6.521], [2.574, 10.524, 12.796], [2.384, 11.223, 2.612], [10.418, 2.545, 12.422], [8.48, 1.658, 3.699], [1.637, 0.228, 14.143], [6.538, 10.742, 11.153], [3.151, 4.627, 8.719], [0.106, 8.93, 11.436], [5.23, 12.361, 7.733], [2.14, 0.949, 7.812], [5.279, 3.997, 3.796], [7.5, 0.462, 10.341], [13.715, 3.484, 0.494], [12.997, 6.521, 3.683], [7.746, 8.826, 1.255], [5.615, 10.058, 4.448], [8.745, 6.596, 12.665], [14.076, 13.696, 4.725], [10.508, 9.62, 10.506], [3.959, 0.012, 4.308], [11.432, 0.021, 1.399], [11.542, 14.207, 9.756]]}}, "run_times": ["melt and quench on a learned NEP in LAMMPS, and an anneal on PET-MAD-S 1.6, 6 runs (100 atoms): 890 to 923 s each on 4 vCPUs (AMD EPYC).", "r²SCAN+rVV10 relaxation in VASP, 6 runs (100 atoms): 385 to 837 s each on 16 vCPUs (AMD EPYC, Intel Xeon).", "r²SCAN response to a field in VASP, 3 runs (100 atoms): 1,259 to 3,010 s each on 16 vCPUs (AMD EPYC, Intel Xeon).", "r²SCAN+rVV10 force constants in VASP, 3 runs (100 atoms): 415 to 658 s each on 16 vCPUs (AMD EPYC, Intel Xeon).", "r²SCAN+rVV10 elastic constants in VASP, 6 runs (100 atoms): 646 to 972 s each on 16 vCPUs (AMD EPYC, Intel Xeon).", "HSE06 levels in VASP, 4 runs (100 atoms): 211 to 248 s each on 16 vCPUs (AMD EPYC, Intel Xeon).", "r²SCAN optical spectrum in VASP, 4 runs (100 atoms): 418 to 793 s each on 16 vCPUs (AMD EPYC, Intel Xeon).", "r²SCAN response to a field in VASP, with no result: 63 s on 16 vCPUs (Intel Xeon)."]}